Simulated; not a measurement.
{"formula": "Li4AlRh3O8", "space_group": "R-3m", "property": "band gap", "method": {"name": "HSE06, without phonons or spin–orbit coupling, but for the values that name the coupling", "program": "dft", "known_error": "In our tests on 13 compounds of Ru, Rh or Os without moments, to which it gave under 2.3 eV, HSE06's gap was always wider than the measured one, by 0.35 eV on average."}, "notes": ["Whether the gap is direct is left open, since the calculated cell is nearly 4 copies of a smaller one, whose bands it folds together.", "If this gap lies between the filled and the empty d levels of Rh, excitations within that shell can absorb light far below it."], "values": {"band_gap_eV": 3.36, "gap_type": null, "least_direct_gap_eV": null, "band_gap_with_spin_orbit_eV": 3.36}, "structure": {"cell": {"a": 5.952, "c": 14.189}, "sites": [["Li", "3a", 0, 0, 0], ["Li", "9e", 0.5, 0, 0], ["Al", "3b", 0, 0, 0.5], ["Rh", "9d", 0.5, 0, 0.5], ["O", "6c", 0, 0, 0.2441], ["O", "18h", 0.1564, 0.8436, 0.5747]], "relaxed_in": "r²SCAN", "starting_structure": "a calculated one from the Alexandria database"}, "ground_state": {"method": "r²SCAN", "program": "dft", "energy_above_hull_meV_per_atom": 5, "band_gap_eV": 1.85, "magnetic_order": "none"}, "notes_on_the_results": {"notes": ["Spin–orbit coupling doesn't change the gap in r²SCAN on this structure, and so is taken not to change HSE06's."]}, "run_times": {"this_property": ["HSE06 single point (16 atoms, 4×4×4 k-mesh): 15 s on 16 vCPUs (Intel Xeon).", "r²SCAN+SOC single point with band energies (16 atoms, 4×4×4 k-mesh, with a search for the band edges over many further k-points): 9 s on 16 vCPUs (Intel Xeon).", "Together these used 6.4 vCPU-minutes.", "Of these, the runs added for a study of the band edges with spin–orbit coupling (methods run: r²SCAN+SOC) used 2.4 vCPU-minutes.", "A calculation may also rest on runs that weren't added for it."]}}